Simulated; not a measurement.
{"formula": "MgZnSe2", "space_group": "Pmc2_1", "property": "point defect", "of": {"defect": "Al on Zn's site"}, "method": {"name": "HSE06 supercell at one k-point, with the atoms held where r²SCAN+rVV10 left them after a search in PBEsol, and corrected for its size", "program": "VASP 6.6.1, with our DFT code for the band gap and the permittivities, and pydefect 0.10.1 for the correction"}, "notes": ["Charges from +1 to −1 were calculated, in a supercell of 48 atoms whose images lie 9.8 Å apart. There, at one mean-value k-point, away from Γ, VASP relaxed twelve defect structures with PBEsol, and then, with r²SCAN+rVV10, the best at each charge that the defect held. A relaxation stops, often at its first step in the second functional, once it is predicted to gain under 4 meV more in the first or 8 meV in the second, and that gain is counted. One that runs out of steps may have up to 50 meV left. The size correction (after Kumagai and Oba) uses a static permittivity of 7.6 to 8.1 by axis.", "Only the nearest neighbours are listed, so longer bonds may be left out.", "The remaining notes are on the crystal's structure and ground state.", "The gap in r²SCAN+rVV10 is typically 20 to 30% too narrow, by our tests."], "caution": "Some of these results are doubtful; see the notes after them.", "structure": {"cell": {"a": 4.081, "b": 7.11, "c": 6.685}, "sites": [["Mg", "2a", 0, 0.1706, 0], ["Zn", "2b", 0.5, 0.3363, 0.4994], ["Se", "2a", 0, 0.1738, 0.3841], ["Se", "2b", 0.5, 0.3436, 0.8662]], "relaxed_in": "r²SCAN+rVV10", "starting_structure": "a calculated one from the Alexandria database"}, "values": {"host_band_gap_eV": 3.0, "stable_charges": [1, 0], "transition_levels": [{"charges": "+1/0", "above_valence_band_eV": 2.96, "below_conduction_band_eV": 0.04, "kind": "shallow donor"}]}, "ground_state": {"method": "r²SCAN+rVV10", "program": "our DFT code", "energy_above_hull_meV_per_atom": 27, "magnetic_order": "none"}, "notes_on_the_results": {"notes": ["VASP then ran HSE06 on three of the defect's structures and on the perfect cell, with the atoms held. Those are the states that were stable in r²SCAN or might become so, and the hybrid hasn't tested any other charge. The valence-band top is the perfect cell's highest level, moved by r²SCAN's step from its k-point to the true top, and the gap of 3.0 eV is HSE06's by our DFT code.", "As the Fermi level rises through the gap, the defect's charge goes from +1 to 0. (+1/0) is shallow: no deeper state of its electron was found, and a hydrogen-like model with a calculated band mass of 0.18 free-electron masses binds it by roughly 0.04 eV. No negative state was found to be stable in the gap (though the crossing (+1/−1) lies only 0.18 eV inside the conduction band).", "Counting from the valence-band top, the study from r²SCAN+rVV10's energies, in the same gap, has (+1/0) shallow, about 0.04 eV from the conduction-band bottom by a hydrogen-like model.", "At a charge of +1, it has 4 Se at 2.42 Å, where Zn had 4 Se at 2.46 Å.", "A shallow level's depth isn't the hybrid's own, since the model takes its mass and permittivity from the study in r²SCAN. HSE06 often makes so wide a gap too narrow, by a few tenths of an eV or, in the widest, by over 2 eV, so levels may lie further from one edge or both than is given, and one just inside the true gap may be missed.", "Another form of this crystal is 3 meV per atom lower, so this one may be unstable to a distortion that this supercell can't hold."], "on_the_method": {"known_error": "Twenty donors' levels were 0.13 eV from measured ones on average, but the eight deeper than 0.1 eV were 0.3 off and the worst 1.2."}}, "run_times": {"this_property": ["Our DFT code, r²SCAN single point, 2 runs (8 atoms): 7 s (54 k-points) and 10 s (192 k-points) on 4 vCPUs (AMD EPYC).", "Our DFT code, r²SCAN single point with band energies, 2 runs (8 atoms, 54 k-points): 8 s (bands at 4 k-points) and 16 s (bands at 78 k-points) on 4 vCPUs (AMD EPYC).", "Our DFT code, HSE06 single point (8 atoms, 54 k-points): 43 s on 16 vCPUs (Intel Xeon).", "Our DFT code, r²SCAN single point with band energies (8 atoms, 108 k-points, bands at 4 k-points): 7 s on 4 vCPUs (AMD EPYC).", "Our DFT code, r²SCAN DFPT Γ-point phonons, permittivity and Born charges with their ground state (8 atoms, 90 k-points, further k-points of its own for the field's response): 95 s on 16 vCPUs (Intel Xeon).", "pydefect, finite-size charge corrections, 19 runs: 2 to 3 s each on 4 vCPUs (AMD EPYC), summing to 46 s.", "Its runs, timed or not, include those on the perfect crystal, and the semilocal search for the defect's structures."]}}